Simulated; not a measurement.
{"material": "amorphous Hf₅₇Al₄₃ oxynitride with 23% N", "family": "amorphous high-κ oxides", "design": {"base": "Hf", "second": "Al", "second_percent": 43, "third": null, "third_percent": 0, "fourth": null, "fourth_percent": 0, "nitrogen": 23}, "nominal_atomic_percent": {"Al": 16.53, "Hf": 21.92, "N": 14.16, "O": 47.39}, "method": "One cell of this glass, which learned potentials quenched from the melt and DFT then relaxed. One cell's values scatter about the glass's. Springs kept the hot anions from pairing. So fast a quench leaves more disorder than a real glass has, and the composition may really crystallise or unmix. VASP then calculated the cells in r²SCAN+rVV10 at one k-point, without spin. A cell counts as relaxed if no force is over 0.15 eV/Å. A learned potential proposes how the ions follow a strain or a field, and directions in which it slides are pinned. That can leave one cell's modulus a fifth too high. The moduli are Voigt's averages, an upper bound. Neighbours are counted within 1.32 times the cation's usual distance to its three nearest anions, and their means are over the cations. The mean bond length averages each kind of bond's median. The formation energy is from the elements' crystals and molecules, whose runs had their own cutoff and k-meshes, with no correction. The electrons' responses are plain r²SCAN's. The spectrum is of independent electrons on a finer mesh, with the empty bands raised by HSE06's shift. Tauc's line is fitted where α is 30,000 to 200,000 per cm, and no gap is given where it ends well below the cells' lowest transitions. The index is at 633 nm, from ε∞ in a finite field, with that spectrum's dispersion.", "check_against_measurements": {"summary": "Against measurements on dense films and bulk glasses of oxides and oxynitrides, this method's mean error, and its root-mean-square error in a change, were: density 1% low and 5% (45 cases); Young's modulus 18% low and 21% (29 cases); index 1% high and 3% (34 cases); dielectric constant κ 3% low and 37% (76 cases); Tauc gap 13% low and 23% (31 cases, and 1 with no value). Over amorphous materials of all sorts, they were 1% high and 2% for 50 bond lengths, and 1% high and 13% for 53 coordination numbers. No formation energy or thermal conductivity was compared.", "properties": {"density": {"bar": "met", "least_change_taken_as_resolved": "12%"}, "Young's modulus": {"bar": "missed, with an error in a change of 21% (23% among films), against a bar of 11% and 64% for predicting no change", "least_change_taken_as_resolved": "26%"}, "refractive index": {"bar": "missed, with an error in a change of 4.1% among films, against a bar of 3.5% and 19% for predicting no change", "least_change_taken_as_resolved": "7%"}, "dielectric constant κ": {"bar": "missed, with an error in a change of 37% (45% among films), against a bar of 15% and 90% for predicting no change", "least_change_taken_as_resolved": "57%"}, "Tauc gap": {"bar": "missed, with an error in a change of 23%, against a bar of 9% and 39% for predicting no change", "least_change_taken_as_resolved": "26%"}, "mean bond length": {"bar": "missed, with an error in a change of 2.7% among films, against a bar of 2% and 22% for predicting no change", "least_change_taken_as_resolved": "4%"}, "mean coordination number": {"bar": "missed, with an error in a change of 13% (15% among films), against a bar of 10% and 69% for predicting no change", "least_change_taken_as_resolved": "17%"}}}, "atoms_in_the_cell": {"Al": 18, "Hf": 22, "N": 14, "O": 50}, "density_g_per_cm3": 7.273, "youngs_modulus_gpa": 153.938, "mean_coordination": 5.375, "mean_bond_length_angstrom": 2.01, "formation_energy_ev_per_atom": -3.033, "static_dielectric_constant": 17.19, "refractive_index": 2.079, "tauc_gap_ev": 3.992, "bulk_modulus_gpa": 135.02, "shear_modulus_gpa": 58.756, "electronic_dielectric_constant": 4.166, "hse06_gap_between_levels_at_gamma_ev": 4.182, "failures": [], "structure_from_the_learned_potential": {"cubic_cell_side_angstrom": 10.742, "positions_angstrom": {"Al": [[4.172, 8.058, 6.768], [9.34, 4.916, 6.874], [1.139, 6.559, 6.531], [7.63, 8.101, 10.217], [7.109, 0.774, 4.342], [8.781, 3.192, 4.595], [6.925, 10.271, 1.788], [9.068, 1.856, 2.275], [9.82, 6.283, 4.07], [8.377, 4.707, 9.747], [10.472, 2.621, 10.312], [3.073, 1.768, 10.599], [0.907, 4.103, 5.124], [4.93, 2.022, 8.147], [1.433, 4.346, 10.285], [0.123, 4.07, 2.409], [5.149, 4.329, 10.272], [4.012, 6.204, 4.629]], "Hf": [[1.612, 6.606, 2.208], [5.463, 3.206, 4.338], [6.81, 9.993, 7.284], [7.587, 5.172, 1.767], [9.439, 8.929, 2.656], [4.933, 7.349, 1.566], [4.916, 9.738, 9.886], [2.89, 6.885, 9.455], [10.137, 0.657, 5.526], [4.19, 10.672, 2.477], [3.588, 4.104, 2.171], [3.618, 4.531, 7.077], [8.351, 2.052, 7.815], [10.273, 6.746, 9.746], [6.768, 8.416, 4.508], [2.995, 1.597, 5.411], [9.469, 8.265, 7.089], [1.798, 9.828, 7.967], [6.21, 2.385, 1.361], [9.467, 10.35, 10.29], [1.798, 9.409, 0.512], [1.647, 9.492, 4.566]], "N": [[1.631, 4.619, 1.399], [10.317, 4.491, 9.945], [9.345, 8.606, 9.22], [3.022, 8.939, 9.403], [7.603, 8.327, 6.428], [3.586, 6.252, 2.855], [4.297, 2.972, 0.543], [5.823, 1.231, 3.1], [5.703, 4.143, 2.561], [6.975, 3.977, 0.033], [3.487, 2.807, 3.716], [8.352, 6.386, 10.623], [9.388, 1.497, 9.427], [1.318, 7.272, 0.213]], "O": [[5.84, 7.97, 10.547], [9.638, 2.575, 6.253], [2.403, 4.924, 8.911], [6.238, 10.344, 5.349], [2.567, 0.639, 7.164], [4.89, 4.878, 5.442], [0.833, 5.381, 3.852], [2.711, 0.54, 1.098], [8.465, 7.514, 3.911], [8.035, 0.927, 1.225], [6.569, 6.745, 2.438], [4.102, 6.589, 7.787], [5.596, 0.239, 0.742], [10.626, 7.398, 2.802], [4.945, 9.34, 7.706], [7.02, 9.736, 9.336], [10.603, 3.159, 3.979], [4.1, 1.0, 9.339], [4.863, 3.769, 8.604], [2.639, 5.988, 5.777], [0.764, 10.333, 9.68], [10.369, 2.573, 1.381], [9.467, 5.226, 2.478], [2.533, 8.632, 6.255], [7.763, 9.96, 3.393], [4.281, 5.856, 0.061], [10.368, 9.81, 4.176], [6.501, 1.314, 8.022], [1.227, 0.808, 4.82], [0.153, 9.829, 6.726], [7.173, 2.456, 5.239], [8.038, 3.212, 2.73], [3.427, 10.54, 4.328], [0.336, 4.95, 6.573], [5.576, 9.118, 2.695], [4.532, 2.483, 6.474], [9.371, 6.389, 7.846], [2.03, 8.813, 2.736], [3.843, 9.054, 0.993], [8.913, 1.276, 3.977], [4.921, 7.633, 5.191], [8.087, 9.114, 0.958], [8.219, 4.09, 8.033], [10.576, 9.951, 1.24], [1.135, 7.285, 8.166], [2.183, 3.364, 6.091], [1.54, 2.545, 10.117], [10.648, 7.354, 5.547], [8.855, 4.955, 5.143], [8.583, 0.235, 6.802]]}}, "structure_relaxed_by_dft": {"cubic_cell_side_angstrom": 10.728, "positions_angstrom": {"Al": [[4.18, 8.053, 6.753], [9.332, 4.907, 6.862], [1.147, 6.561, 6.52], [7.616, 8.081, 10.201], [7.094, 0.769, 4.353], [8.776, 3.19, 4.582], [6.903, 10.246, 1.81], [9.064, 1.841, 2.269], [9.815, 6.281, 4.058], [8.368, 4.694, 9.736], [10.462, 2.614, 10.286], [3.069, 1.763, 10.587], [0.911, 4.095, 5.118], [4.91, 2.012, 8.125], [1.431, 4.344, 10.261], [0.129, 4.056, 2.395], [5.148, 4.312, 10.257], [4.015, 6.202, 4.622]], "Hf": [[1.609, 6.594, 2.208], [5.465, 3.204, 4.342], [6.798, 9.988, 7.285], [7.573, 5.161, 1.768], [9.419, 8.923, 2.653], [4.931, 7.353, 1.562], [4.913, 9.736, 9.882], [2.901, 6.883, 9.436], [10.12, 0.662, 5.51], [4.16, 10.637, 2.478], [3.589, 4.102, 2.157], [3.615, 4.526, 7.061], [8.327, 2.062, 7.788], [10.264, 6.729, 9.732], [6.765, 8.394, 4.516], [3.003, 1.581, 5.4], [9.464, 8.264, 7.079], [1.79, 9.816, 7.974], [6.218, 2.359, 1.354], [9.4, 10.346, 10.276], [1.769, 9.408, 0.51], [1.629, 9.481, 4.586]], "N": [[1.628, 4.611, 1.39], [10.301, 4.484, 9.926], [9.326, 8.582, 9.208], [3.008, 8.943, 9.412], [7.588, 8.311, 6.434], [3.587, 6.256, 2.847], [4.304, 2.956, 0.545], [5.81, 1.222, 3.104], [5.701, 4.141, 2.56], [6.966, 3.959, 0.029], [3.494, 2.815, 3.716], [8.329, 6.369, 10.604], [9.347, 1.51, 9.405], [1.321, 7.252, 0.204]], "O": [[5.824, 7.954, 10.512], [9.633, 2.585, 6.241], [2.383, 4.933, 8.884], [6.222, 10.334, 5.364], [2.591, 0.628, 7.163], [4.891, 4.88, 5.436], [0.839, 5.369, 3.841], [2.7, 0.536, 1.091], [8.462, 7.502, 3.908], [8.026, 0.903, 1.225], [6.554, 6.734, 2.45], [4.101, 6.589, 7.772], [5.585, 0.231, 0.757], [10.62, 7.403, 2.799], [4.948, 9.312, 7.721], [7.039, 9.756, 9.351], [10.593, 3.148, 3.97], [4.096, 0.995, 9.33], [4.835, 3.753, 8.596], [2.638, 5.979, 5.764], [0.731, 10.325, 9.661], [10.349, 2.568, 1.367], [9.461, 5.218, 2.471], [2.542, 8.617, 6.253], [7.749, 9.946, 3.41], [4.286, 5.833, 0.069], [10.344, 9.82, 4.161], [6.483, 1.313, 8.0], [1.231, 0.811, 4.836], [0.18, 9.809, 6.677], [7.18, 2.45, 5.25], [8.023, 3.199, 2.712], [3.417, 10.519, 4.334], [0.339, 4.954, 6.556], [5.568, 9.106, 2.703], [4.539, 2.481, 6.45], [9.38, 6.387, 7.817], [2.013, 8.83, 2.734], [3.834, 9.04, 0.995], [8.889, 1.279, 3.971], [4.926, 7.624, 5.186], [8.051, 9.083, 0.97], [8.208, 4.095, 8.018], [10.535, 9.942, 1.232], [1.143, 7.306, 8.15], [2.184, 3.352, 6.083], [1.544, 2.546, 10.096], [10.651, 7.355, 5.523], [8.852, 4.953, 5.126], [8.6, 0.222, 6.818]]}}, "run_times": ["melt and quench on the learned potential PET-MAD-S 1.6 (with VASP's single points, to correct its pressure), 6 runs (96 to 104 atoms): 4,030 to 7,726 s each on 4 vCPUs (AMD EPYC, Intel Xeon).", "r²SCAN+rVV10 relaxation in VASP, 6 runs (96 to 104 atoms): 230 to 522 s each on 16 vCPUs (AMD EPYC, Intel Xeon).", "r²SCAN response to a field in VASP, 4 runs (96 to 104 atoms): 817 to 2,338 s each on 16 vCPUs (AMD EPYC, Intel Xeon).", "r²SCAN+rVV10 force constants in VASP, 4 runs (96 to 104 atoms): 442 to 661 s each on 16 vCPUs (AMD EPYC, Intel Xeon).", "r²SCAN+rVV10 elastic constants in VASP, 6 runs (96 to 104 atoms): 572 to 2,101 s each on 16 vCPUs (AMD EPYC, Intel Xeon).", "HSE06 levels in VASP, 4 runs (96 to 104 atoms): 149 to 360 s each on 16 vCPUs (AMD EPYC).", "r²SCAN optical spectrum in VASP, 4 runs (96 to 104 atoms): 556 to 817 s each on 16 vCPUs (AMD EPYC, Intel Xeon)."]}